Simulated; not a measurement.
{"material": "amorphous La₄₃Al₂₂Hf₁₈Zr₁₇ oxynitride with 46% N", "family": "amorphous high-κ oxides", "design": {"base": "La", "second": "Zr", "second_percent": 17, "third": "Hf", "third_percent": 18, "fourth": "Al", "fourth_percent": 22, "nitrogen": 46}, "nominal_atomic_percent": {"Al": 9.31, "Hf": 7.62, "La": 18.21, "N": 26.52, "O": 31.14, "Zr": 7.2}, "method": "One cell of this glass, which learned potentials quenched from the melt and DFT then relaxed. One cell's values scatter about the glass's. Springs kept the hot anions from pairing. So fast a quench leaves more disorder than a real glass has, and the composition may really crystallise or unmix. VASP then calculated the cells in r²SCAN+rVV10 at one k-point, without spin. A learned potential proposes how the ions follow a strain or a field, and directions in which it slides are pinned. That can leave one cell's modulus a fifth too high. The moduli are Voigt's averages, an upper bound. Neighbours are counted within 1.32 times the cation's usual distance to its three nearest anions, and their means are over the cations. The mean bond length averages each kind of bond's median. The formation energy is from the elements' crystals and molecules, with no correction. The electrons' responses are plain r²SCAN's. The spectrum is of independent electrons on a finer mesh, with the empty bands raised by HSE06's shift. Tauc's line is fitted where α is 30,000 to 200,000 per cm, and no gap is given where it ends well below the cells' lowest transitions. The index is at 633 nm, from ε∞ in a finite field, with that spectrum's dispersion.", "check_against_measurements": {"summary": "Against measurements on dense films and bulk glasses of oxides and oxynitrides, this method's mean error, and its root-mean-square error in a change, were: density 1% low and 5% (45 cases); Young's modulus 18% low and 21% (29 cases); index 1% high and 3% (34 cases); dielectric constant κ 3% low and 37% (76 cases); Tauc gap 13% low and 23% (31 cases, and 1 with no value). Over amorphous materials of all sorts, they were 1% high and 2% for 50 bond lengths, and 1% high and 13% for 53 coordination numbers. No formation energy or thermal conductivity was compared.", "properties": {"density": {"bar": "met", "least_change_taken_as_resolved": "12%"}, "Young's modulus": {"bar": "missed, with an error in a change of 21% (23% among films), against a bar of 11% and 64% for predicting no change", "least_change_taken_as_resolved": "26%"}, "refractive index": {"bar": "missed, with an error in a change of 4.1% among films, against a bar of 3.5% and 19% for predicting no change", "least_change_taken_as_resolved": "7%"}, "dielectric constant κ": {"bar": "missed, with an error in a change of 37% (45% among films), against a bar of 15% and 90% for predicting no change", "least_change_taken_as_resolved": "57%"}, "Tauc gap": {"bar": "missed, with an error in a change of 23%, against a bar of 9% and 39% for predicting no change", "least_change_taken_as_resolved": "26%"}, "mean bond length": {"bar": "missed, with an error in a change of 2.7% among films, against a bar of 2% and 22% for predicting no change", "least_change_taken_as_resolved": "4%"}, "mean coordination number": {"bar": "missed, with an error in a change of 13% (15% among films), against a bar of 10% and 69% for predicting no change", "least_change_taken_as_resolved": "17%"}}}, "known_limit": "In the comparison with measurements, five of nine films with much La or Zr had a calculated κ of 1.6 to 1.8 times the measured one, though two of LaLuO₃ had a third too little. So a rise in κ that comes from adding either may not be real.", "atoms_in_the_cell": {"Al": 9, "Hf": 8, "La": 18, "N": 27, "O": 32, "Zr": 8}, "density_g_per_cm3": 6.338, "youngs_modulus_gpa": 109.269, "mean_coordination": 5.698, "mean_bond_length_angstrom": 2.299, "formation_energy_ev_per_atom": -2.633, "static_dielectric_constant": 24.339, "refractive_index": 2.362, "tauc_gap_ev": 2.885, "bulk_modulus_gpa": 95.155, "shear_modulus_gpa": 41.75, "electronic_dielectric_constant": 5.225, "hse06_gap_between_levels_at_gamma_ev": 2.694, "failures": [], "structure_from_the_learned_potential": {"cubic_cell_side_angstrom": 11.522, "positions_angstrom": {"Al": [[7.923, 8.294, 3.002], [11.213, 5.675, 9.355], [8.899, 0.345, 6.957], [3.852, 2.662, 0.098], [5.949, 3.659, 10.561], [4.598, 4.084, 4.926], [4.189, 6.794, 3.922], [4.253, 9.124, 9.092], [3.898, 9.721, 6.344]], "Hf": [[5.669, 0.565, 6.285], [4.776, 9.519, 3.754], [9.391, 8.82, 8.011], [8.516, 5.451, 7.399], [7.866, 2.668, 4.857], [0.95, 10.423, 7.674], [8.39, 1.624, 1.35], [8.231, 10.773, 4.421]], "La": [[1.234, 8.522, 10.308], [10.915, 2.94, 6.715], [1.441, 7.88, 2.743], [2.454, 4.196, 8.811], [10.029, 5.981, 4.366], [10.385, 9.98, 1.641], [5.632, 9.376, 0.569], [6.991, 4.958, 1.886], [3.926, 6.261, 0.326], [5.367, 1.421, 2.612], [3.065, 0.843, 9.373], [1.829, 6.827, 6.346], [6.583, 8.002, 6.316], [6.78, 0.555, 9.974], [2.165, 11.191, 2.104], [8.626, 7.637, 11.074], [2.524, 1.496, 5.762], [0.614, 2.66, 0.666]], "N": [[8.932, 4.182, 5.75], [6.25, 6.893, 11.281], [5.911, 2.861, 5.568], [2.89, 9.685, 7.896], [7.644, 2.882, 2.848], [10.009, 4.587, 8.547], [11.374, 8.772, 7.465], [2.328, 2.744, 10.65], [5.089, 2.014, 10.359], [0.378, 10.161, 3.493], [0.664, 2.329, 4.527], [8.105, 7.252, 8.72], [3.98, 11.111, 5.027], [8.793, 10.063, 6.404], [4.743, 4.809, 9.533], [4.226, 7.908, 2.4], [9.308, 9.999, 9.754], [3.784, 4.417, 6.621], [0.453, 11.284, 5.923], [6.748, 9.231, 4.075], [6.915, 0.439, 0.879], [0.321, 4.639, 2.32], [4.103, 8.159, 5.289], [9.313, 1.148, 5.329], [0.311, 7.577, 4.777], [0.78, 11.144, 9.631], [9.793, 1.866, 11.186]], "O": [[3.287, 1.671, 1.466], [0.173, 0.81, 1.959], [4.556, 10.739, 2.128], [5.29, 5.418, 3.966], [7.44, 3.226, 0.064], [5.562, 10.144, 6.952], [9.034, 7.052, 6.234], [3.368, 3.175, 4.023], [1.595, 6.697, 0.481], [8.063, 6.579, 3.13], [6.46, 5.537, 7.155], [1.205, 6.167, 8.626], [7.356, 4.175, 9.28], [9.215, 0.198, 2.804], [1.14, 9.586, 0.835], [1.601, 2.235, 7.758], [7.911, 8.96, 1.374], [7.277, 0.862, 7.502], [0.527, 4.89, 5.601], [11.406, 4.481, 10.731], [4.918, 4.003, 0.731], [9.365, 9.107, 3.744], [3.584, 8.297, 10.55], [9.145, 5.315, 0.345], [6.701, 0.551, 4.487], [9.942, 1.111, 8.145], [4.425, 1.548, 7.513], [10.673, 7.553, 1.763], [10.837, 7.082, 10.364], [2.593, 6.029, 4.018], [5.161, 7.845, 8.304], [5.074, 10.462, 9.956]], "Zr": [[6.13, 6.378, 9.257], [11.104, 0.691, 4.087], [5.396, 3.729, 7.495], [10.396, 0.228, 9.854], [10.98, 9.325, 5.213], [9.168, 3.818, 10.441], [1.493, 4.18, 3.956], [11.236, 5.882, 0.806]]}}, "structure_relaxed_by_dft": {"cubic_cell_side_angstrom": 11.491, "positions_angstrom": {"Al": [[7.928, 8.262, 3.019], [11.077, 5.5, 9.274], [9.046, 0.264, 6.88], [3.669, 2.728, 0.293], [5.795, 3.578, 10.646], [4.651, 4.164, 5.036], [4.198, 6.867, 3.95], [4.168, 9.22, 9.064], [3.897, 9.832, 6.364]], "Hf": [[5.769, 0.598, 6.335], [4.74, 9.59, 3.745], [9.443, 8.736, 7.926], [8.539, 5.507, 7.229], [7.869, 2.633, 4.846], [0.871, 10.736, 7.656], [8.274, 1.574, 1.362], [8.246, 10.75, 4.381]], "La": [[1.094, 8.497, 10.121], [10.893, 2.942, 6.604], [1.44, 7.804, 2.663], [2.484, 4.114, 8.808], [10.098, 5.976, 4.232], [10.316, 9.899, 1.588], [5.777, 9.606, 0.601], [6.931, 4.961, 1.944], [3.903, 6.416, 0.324], [5.154, 1.563, 2.83], [3.095, 0.809, 9.493], [1.878, 6.753, 6.326], [6.538, 8.081, 6.281], [6.7, 0.78, 9.868], [2.096, 11.083, 1.775], [8.554, 7.595, 10.988], [2.634, 1.576, 5.757], [0.505, 2.643, 0.696]], "N": [[8.979, 4.205, 5.622], [6.175, 7.018, 11.15], [5.916, 2.839, 5.608], [2.879, 10.011, 7.897], [7.498, 2.848, 2.875], [9.79, 4.484, 8.473], [11.458, 8.935, 7.454], [2.212, 2.801, 10.717], [4.902, 1.947, 10.657], [0.463, 10.068, 3.399], [0.79, 2.3, 4.37], [7.985, 7.255, 8.604], [4.105, 11.232, 5.076], [8.813, 9.985, 6.345], [4.81, 4.775, 9.525], [4.166, 7.978, 2.428], [9.409, 9.795, 9.777], [3.764, 4.358, 6.695], [0.588, 11.282, 5.745], [6.726, 9.262, 4.016], [6.916, 0.321, 0.804], [0.318, 4.707, 2.332], [4.091, 8.253, 5.304], [9.419, 1.165, 5.291], [0.392, 7.532, 4.763], [0.81, 11.12, 9.859], [9.574, 1.806, 11.094]], "O": [[3.04, 1.797, 1.664], [0.075, 0.69, 1.811], [4.484, 10.861, 2.167], [5.337, 5.533, 4.118], [7.305, 3.292, 0.191], [5.622, 10.135, 6.956], [9.265, 7.114, 6.252], [3.532, 3.223, 4.016], [1.536, 6.608, 0.354], [8.028, 6.557, 3.202], [6.514, 5.445, 7.215], [1.078, 5.934, 8.469], [7.116, 3.346, 9.226], [9.165, 0.203, 2.775], [1.004, 9.374, 0.748], [1.665, 1.98, 7.796], [7.943, 8.898, 1.386], [7.482, 0.845, 7.44], [0.583, 4.793, 5.537], [11.196, 4.351, 10.668], [4.767, 4.087, 0.837], [9.377, 9.066, 3.747], [3.425, 8.341, 10.423], [9.018, 5.287, 0.315], [6.772, 0.603, 4.525], [10.369, 0.666, 7.974], [4.693, 1.563, 7.75], [10.571, 7.438, 1.767], [10.732, 6.952, 10.212], [2.653, 6.016, 4.038], [4.965, 7.889, 8.198], [5.078, 10.476, 9.945]], "Zr": [[6.003, 6.5, 9.168], [11.177, 0.681, 3.999], [5.481, 3.656, 7.6], [10.367, 0.119, 9.906], [11.06, 9.277, 5.173], [8.966, 3.704, 10.398], [1.578, 4.162, 3.877], [11.158, 5.843, 0.724]]}}, "run_times": ["melt and quench on the learned potential PET-MAD-S 1.6 (with VASP's single points, to correct its pressure), 6 runs (97 to 102 atoms): 5,162 to 5,473 s each on 4 vCPUs (AMD EPYC).", "r²SCAN+rVV10 relaxation in VASP, 6 runs (97 to 102 atoms): 451 to 1,592 s each on 16 vCPUs (AMD EPYC, Intel Xeon).", "r²SCAN response to a field in VASP, 4 runs (97 to 102 atoms): 3,948 to 6,723 s each on 16 vCPUs (AMD EPYC).", "r²SCAN+rVV10 force constants in VASP, 4 runs (97 to 102 atoms): 759 to 1,194 s each on 16 vCPUs (AMD EPYC).", "r²SCAN+rVV10 elastic constants in VASP, 6 runs (97 to 102 atoms): 1,117 to 2,439 s each on 16 vCPUs (AMD EPYC, Intel Xeon).", "HSE06 levels in VASP, 4 runs (97 to 102 atoms): 448 to 521 s each on 16 vCPUs (AMD EPYC).", "r²SCAN optical spectrum in VASP, 4 runs (97 to 102 atoms): 1,169 to 1,611 s each on 16 vCPUs (AMD EPYC)."]}